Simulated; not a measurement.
{"series": "Ions by the loss of Cl from GeClₙBr, in the gas", "what_changes": "the number of Cl ligands, n", "about": "These values are gathered from the members' own records, and the series may have further members that aren't given here. A pair of members is compared in the methods that have both. The methods disagree on it if two put it in opposite orders, each by more than any stated margin, and it's otherwise too close to tell if one is within that margin. Signs are counted likewise. A percentage is null where the mean size is within the margin. Agreement between methods doesn't show that they're right.", "quantities": [{"quantity": "the threshold at 0 K of dissociative attachment, with the electron on what is lost, in eV", "methods_and_checks": ["A threshold is the least energy that an electron has to bring for the parts at rest, with no barrier or resonance calculated, and a negative one means that the step gives out energy. Single points in PySCF, in a triple-zeta basis with diffuse functions (quadruple zeta for CCSD(T)), on ωB97X-D3(BJ) structures, with a shared spin–orbit shift and, unless the value is vertical, zero-point energy. A member may never have been made. Each ion has the lowest form that any start reached. Other isomers weren't searched for, and may lie lower. Thresholds of attachment aren't checked against measurements."], "members": [{"member": "e⁻ + GeClBr → GeBr + Cl⁻", "ωB97M-V": 0.43, "PBE0-D3(BJ)": 0.5, "r²SCAN-D4": 0.5, "B2GP-PLYP-D3(BJ)": 0.48, "CCSD(T)": 0.45}, {"member": "e⁻ + GeCl2Br → GeClBr + Cl⁻", "ωB97M-V": -1.64, "PBE0-D3(BJ)": -1.44, "r²SCAN-D4": -1.4, "B2GP-PLYP-D3(BJ)": -1.54, "CCSD(T)": -1.59}, {"member": "e⁻ + GeCl3Br → GeCl2Br + Cl⁻", "ωB97M-V": 0.14, "PBE0-D3(BJ)": 0.14, "r²SCAN-D4": 0.06, "B2GP-PLYP-D3(BJ)": 0.2, "CCSD(T)": 0.26}], "agreement": {"margin": 0.05, "all methods": {"on_each_member's_sign": {"agree": 3, "disagree": 0}, "on_each_pair's_order": {"agree": 3, "disagree": 0}}, "PBE0-D3(BJ) against ωB97M-V": {"on_each_member's_sign": {"agree": 3, "disagree": 0}, "on_each_pair's_order": {"agree": 3, "disagree": 0}, "mean_difference": 0.09, "mean_absolute_difference_as_percent_of_the_mean_size": 12.2, "mean_absolute_difference_in_changes_between_members_as_percent_of_their_mean_size": 9.7}, "r²SCAN-D4 against ωB97M-V": {"on_each_member's_sign": {"agree": 3, "disagree": 0}, "on_each_pair's_order": {"agree": 3, "disagree": 0}, "mean_difference": 0.0767, "mean_absolute_difference_as_percent_of_the_mean_size": 17.6, "mean_absolute_difference_in_changes_between_members_as_percent_of_their_mean_size": 15.5}, "B2GP-PLYP-D3(BJ) against ωB97M-V": {"on_each_member's_sign": {"agree": 3, "disagree": 0}, "on_each_pair's_order": {"agree": 3, "disagree": 0}, "mean_difference": 0.07, "mean_absolute_difference_as_percent_of_the_mean_size": 9.5, "mean_absolute_difference_in_changes_between_members_as_percent_of_their_mean_size": 2.4}, "CCSD(T) against ωB97M-V": {"on_each_member's_sign": {"agree": 3, "disagree": 0}, "on_each_pair's_order": {"agree": 3, "disagree": 0}, "mean_difference": 0.0633, "mean_absolute_difference_as_percent_of_the_mean_size": 8.6, "mean_absolute_difference_in_changes_between_members_as_percent_of_their_mean_size": 4.8}}}, {"quantity": "the threshold at 0 K of dissociative ionisation, in eV", "methods_and_checks": ["A threshold is the least energy that an electron has to bring for the parts at rest, with no barrier or resonance calculated, and a negative one means that the step gives out energy. Single points in PySCF, in a triple-zeta basis with diffuse functions (quadruple zeta for CCSD(T)), on ωB97X-D3(BJ) structures, with a shared spin–orbit shift and, unless the value is vertical, zero-point energy. A member may never have been made. Each ion has the lowest form that any start reached. Other isomers weren't searched for, and may lie lower. The check that follows covers only the members that are marked as within it. On 16 measured thresholds of dissociative ionisation (of halomethanes, three hydrides and three carbonyls), ωB97M-V is off by a mean of 0.25 eV (2.1%), which passes the limit of 3% that was set beforehand, as do its trends."], "members": [{"member": "e⁻ + GeClBr → GeBr⁺ + Cl + 2 e⁻", "ωB97M-V": 11.28, "PBE0-D3(BJ)": 11.37, "r²SCAN-D4": 11.46, "B2GP-PLYP-D3(BJ)": 11.25, "CCSD(T)": 11.27}, {"member": "e⁻ + GeCl2Br → GeClBr⁺ + Cl + 2 e⁻", "ωB97M-V": 11.81, "PBE0-D3(BJ)": 11.85, "r²SCAN-D4": 11.91, "B2GP-PLYP-D3(BJ)": 11.78, "CCSD(T)": 11.83}, {"member": "e⁻ + GeCl3Br → GeCl2Br⁺ + Cl + 2 e⁻", "ωB97M-V": 12.08, "PBE0-D3(BJ)": 12.05, "r²SCAN-D4": 12.09, "B2GP-PLYP-D3(BJ)": 12.03, "CCSD(T)": 12.08}], "agreement": {"margin": 0.05, "all methods": {"on_each_member's_sign": {"agree": 3, "disagree": 0}, "on_each_pair's_order": {"agree": 3, "disagree": 0}}, "PBE0-D3(BJ) against ωB97M-V": {"on_each_member's_sign": {"agree": 3, "disagree": 0}, "on_each_pair's_order": {"agree": 3, "disagree": 0}, "mean_difference": 0.0333, "mean_absolute_difference_as_percent_of_the_mean_size": 0.5, "mean_absolute_difference_in_changes_between_members_as_percent_of_their_mean_size": 15.0}, "r²SCAN-D4 against ωB97M-V": {"on_each_member's_sign": {"agree": 3, "disagree": 0}, "on_each_pair's_order": {"agree": 3, "disagree": 0}, "mean_difference": 0.0967, "mean_absolute_difference_as_percent_of_the_mean_size": 0.8, "mean_absolute_difference_in_changes_between_members_as_percent_of_their_mean_size": 21.3}, "B2GP-PLYP-D3(BJ) against ωB97M-V": {"on_each_member's_sign": {"agree": 3, "disagree": 0}, "on_each_pair's_order": {"agree": 3, "disagree": 0}, "mean_difference": -0.0367, "mean_absolute_difference_as_percent_of_the_mean_size": 0.3, "mean_absolute_difference_in_changes_between_members_as_percent_of_their_mean_size": 2.5}, "CCSD(T) against ωB97M-V": {"on_each_member's_sign": {"agree": 3, "disagree": 0}, "on_each_pair's_order": {"agree": 3, "disagree": 0}, "mean_difference": 0.00333, "mean_absolute_difference_as_percent_of_the_mean_size": 0.1, "mean_absolute_difference_in_changes_between_members_as_percent_of_their_mean_size": 3.7}}}, {"quantity": "the threshold at 0 K of dissociative attachment, with the electron on what remains, in eV", "methods_and_checks": ["A threshold is the least energy that an electron has to bring for the parts at rest, with no barrier or resonance calculated, and a negative one means that the step gives out energy. Single points in PySCF, in a triple-zeta basis with diffuse functions (quadruple zeta for CCSD(T)), on ωB97X-D3(BJ) structures, with a shared spin–orbit shift and, unless the value is vertical, zero-point energy. A member may never have been made. Each ion has the lowest form that any start reached. Other isomers weren't searched for, and may lie lower. Thresholds of attachment aren't checked against measurements."], "members": [{"member": "e⁻ + GeClBr → GeBr⁻ + Cl", "ωB97M-V": 2.7, "PBE0-D3(BJ)": 2.62, "r²SCAN-D4": 2.6, "B2GP-PLYP-D3(BJ)": 2.67, "CCSD(T)": 2.57}, {"member": "e⁻ + GeCl2Br → GeClBr⁻ + Cl", "ωB97M-V": 0.43, "PBE0-D3(BJ)": 0.51, "r²SCAN-D4": 0.56, "B2GP-PLYP-D3(BJ)": 0.45, "CCSD(T)": 0.39}, {"member": "e⁻ + GeCl3Br → GeCl2Br⁻ + Cl", "ωB97M-V": -0.15, "PBE0-D3(BJ)": -0.08, "r²SCAN-D4": -0.08, "B2GP-PLYP-D3(BJ)": -0.09, "CCSD(T)": -0.07}], "agreement": {"margin": 0.05, "all methods": {"on_each_member's_sign": {"agree": 3, "disagree": 0}, "on_each_pair's_order": {"agree": 3, "disagree": 0}}, "PBE0-D3(BJ) against ωB97M-V": {"on_each_member's_sign": {"agree": 3, "disagree": 0}, "on_each_pair's_order": {"agree": 3, "disagree": 0}, "mean_difference": 0.0233, "mean_absolute_difference_as_percent_of_the_mean_size": 7.0, "mean_absolute_difference_in_changes_between_members_as_percent_of_their_mean_size": 5.6}, "r²SCAN-D4 against ωB97M-V": {"on_each_member's_sign": {"agree": 3, "disagree": 0}, "on_each_pair's_order": {"agree": 3, "disagree": 0}, "mean_difference": 0.0333, "mean_absolute_difference_as_percent_of_the_mean_size": 9.1, "mean_absolute_difference_in_changes_between_members_as_percent_of_their_mean_size": 8.1}, "B2GP-PLYP-D3(BJ) against ωB97M-V": {"on_each_member's_sign": {"agree": 3, "disagree": 0}, "on_each_pair's_order": {"agree": 3, "disagree": 0}, "mean_difference": 0.0167, "mean_absolute_difference_as_percent_of_the_mean_size": 3.4, "mean_absolute_difference_in_changes_between_members_as_percent_of_their_mean_size": 3.2}, "CCSD(T) against ωB97M-V": {"on_each_member's_sign": {"agree": 3, "disagree": 0}, "on_each_pair's_order": {"agree": 3, "disagree": 0}, "mean_difference": -0.03, "mean_absolute_difference_as_percent_of_the_mean_size": 7.6, "mean_absolute_difference_in_changes_between_members_as_percent_of_their_mean_size": 7.4}}}]}